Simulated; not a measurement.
{"formula": "SrAgBiS3", "space_group": "P2_1/m", "property": "effective masses", "method": {"name": "r²SCAN+rVV10 without spin–orbit coupling or phonons, as the bare bands' conductivity masses, averaged over each edge's carriers at 300 K", "program": "The DFT code and BoltzTraP2 26.3.1", "known_error": "Without spin–orbit coupling, masses in compounds of Tl, Pb, Bi, Po or At can be far off, and in our tests on two lead chalcogenides were about four times the measured ones or more."}, "notes": ["A carrier's mass is the harmonic mean over directions.", "The distance to the next band is the least at one k-point, among the states within 0.1 eV of the edge.", "Spin–orbit coupling on its heavy atoms can change the masses markedly.", "Values are capped at 50 mₑ. A heavier mass is only rough, and the interpolation's noise can make it far too light.", "Coordinates of k are in the reciprocal axes of the conventional cell.", "The remaining notes are on the crystal's structure and ground state.", "r²SCAN+rVV10 puts Cu's and Ag's filled d levels too high, so such a compound's gap is typically 0.6 to 1.1 eV too narrow, and can close.", "With spin–orbit coupling a gap in r²SCAN+rVV10 is usually too narrow, so it needn't be nearer the real one than the gap without."], "values": {"electron_mass_mₑ": 0.39, "electron_masses_by_direction_mₑ": {"along b": 0.18, "at 3° from a": 0.52, "at 3° from the normal to the ab plane": 8.4}, "electron_density_of_states_mass_mₑ": 0.87, "effective_density_of_conduction_states_at_300_K_per_cm3": 2e+19, "conduction_bottom_at": "zone-boundary point k = (0.5, 0, −0.5)", "distance_to_the_next_conduction_band_eV": 0.45, "hole_mass_mₑ": 1.4, "hole_masses_by_direction_mₑ": {"along b": 0.5, "at 2° from a": 8.1, "at 2° from the normal to the ab plane": "over 50"}, "hole_density_of_states_mass_mₑ": 3.5, "effective_density_of_valence_states_at_300_K_per_cm3": 1.7e+20, "valence_top_at": "zone-boundary point k = (0, 0, 0.5)", "distance_to_the_next_valence_band_eV": 0.21}, "structure": {"cell": {"a": 8.283, "b": 4.062, "c": 8.935, "beta": 103.72}, "sites": [["Ag", "2e", 0.0939, 0.25, 0.0869], ["Sr", "2e", 0.193, 0.25, 0.7397], ["Bi", "2e", 0.6734, 0.25, 0.6624], ["S", "2e", 0.0985, 0.25, 0.3774], ["S", "2e", 0.5682, 0.25, 0.3445], ["S", "2e", 0.7528, 0.25, 0.9973]], "relaxed_in": "r²SCAN+rVV10", "starting_structure": "a calculated one from the Alexandria database"}, "ground_state": {"method": "r²SCAN+rVV10", "program": "dft", "energy_above_hull_meV_per_atom": 41, "magnetic_order": "none"}, "notes_on_the_results": {"notes": ["Holes, whose edge lies at the zone-boundary point k = (0, 0, 0.5): 0.50 mₑ along b, 8.08 at 2° from a and 84 at 2° from the normal to the ab plane, with a harmonic mean of 1.41. Their density-of-states mass, with all bands and valleys, is 3.54 mₑ. At the edge's own wavevector, the next band lies 0.38 eV lower. Among the states within 0.1 eV of the edge, that vertical distance falls to about 0.21 eV."]}, "run_times": {"this_property": ["r²SCAN+rVV10 single point with band energies, 6 runs (12 atoms, 36 k-points): from 9 s (bands at 56 k-points) to 16 s (bands at 320 k-points) on 16 vCPUs (AMD EPYC), summing to 82 s.", "BoltzTraP2, band interpolation and Boltzmann transport (12 atoms, 4 bands, 696 irreducible k-points): 33 s on 4 vCPUs (AMD EPYC).", "Together these used 24 vCPU-minutes."]}}